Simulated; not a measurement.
{"formula": "MgCd3S4", "space_group": "P-43m", "property": "band gap", "method": {"name": "HSE06, without phonons or spin–orbit coupling, but for the values that name the coupling", "program": "dft", "known_error": "In our tests on 150 semiconductors to which it gave 1 to 4 eV, HSE06 missed the measured gap by 0.3 eV on average, and was up to about 1 eV too narrow in ionic ones."}, "structure": {"cell": {"a": 5.798}, "sites": [["Mg", "1a", 0, 0, 0], ["Cd", "3c", 0, 0.5, 0.5], ["S", "4e", 0.2435, 0.2435, 0.2435]], "relaxed_in": "r²SCAN+rVV10", "starting_structure": "a calculated one from the Alexandria database"}, "values": {"band_gap_eV": 2.7, "gap_type": "direct", "valence_top_at": "Γ", "conduction_bottom_at": "Γ", "least_direct_gap_eV": 2.7, "band_gap_with_spin_orbit_eV": 2.68}, "ground_state": {"method": "r²SCAN+rVV10", "program": "dft", "energy_above_hull_meV_per_atom": 17, "band_gap_eV": 2.09, "magnetic_order": "none"}, "notes_on_the_results": {"notes": ["The gap with spin–orbit coupling is HSE06's, less the 0.02 eV that the coupling takes from the gap in r²SCAN on this structure."]}, "run_times": {"this_property": ["HSE06 single point (8 atoms, 54 k-points): 9 s on 16 vCPUs (AMD EPYC).", "r²SCAN single point, 2 runs (8 atoms): 8 s (54 k-points) and 8 s (256 k-points) on 4 vCPUs (Intel Xeon).", "r²SCAN single point with band energies, 2 runs (8 atoms, 54 k-points): 7 s (bands at 19 k-points) and 7 s (bands at 2 k-points) on 4 vCPUs.", "r²SCAN+SOC single point with band energies (8 atoms, 54 k-points, with a search for the band edges): 31 s on 16 vCPUs (AMD EPYC).", "Together these used 13 vCPU-minutes.", "Of these, the runs added for a study of the band edges with spin–orbit coupling used 10 vCPU-minutes."]}}